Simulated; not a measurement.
{"formula": "CaWO4", "space_group": "P2_1/c", "property": "band gap", "method": {"name": "HSE06, without phonons or spin–orbit coupling, but for the values that name the coupling", "program": "dft", "known_error": "In our tests on 25 oxides of early transition metals to which it gave 2 to 4 eV, HSE06 missed the measured gap, mostly an edge of absorption, by 0.4 eV on average, and was usually too wide."}, "notes": ["The change that spin–orbit coupling makes to the gap is from HSE06 made self-consistent with it."], "caution": "The crystal's structure or ground state is in some doubt; see the notes after the results.", "values": {"band_gap_eV": 2.54, "gap_type": "direct", "valence_top_at": "Γ", "conduction_bottom_at": "Γ", "least_direct_gap_eV": 2.54, "band_gap_with_spin_orbit_eV": 2.53, "least_direct_gap_with_spin_orbit_eV": 2.53}, "structure": {"cell": {"a": 5.855, "b": 4.983, "c": 5.572, "beta": 108.23}, "sites": [["Ca", "2a", 0, 0, 0], ["W", "2d", 0.5, 0, 0.5], ["O", "4e", 0.1941, 0.1431, 0.4031], ["O", "4e", 0.3954, 0.7207, 0.6969]], "relaxed_in": "r²SCAN", "starting_structure": "a calculated one from the Alexandria database"}, "ground_state": {"method": "r²SCAN", "program": "dft", "energy_above_hull_meV_per_atom": 141, "band_gap_eV": 1.7, "band_gap_with_spin_orbit_eV": 1.69, "magnetic_order": "none"}, "notes_on_the_results": {"notes": ["The remaining notes are on the crystal's structure and ground state.", "The crystal lies 141 meV per atom above another structure of this formula, a measured one (COD 9009627) in space group I4_1/a."]}, "run_times": {"this_property": ["HSE06 single point with band energies (12 atoms, 64 k-points, bands at 2 k-points): 13 s on 16 vCPUs (AMD EPYC).", "HSE06 single point (12 atoms, 24 k-points): 8 s on 16 vCPUs (AMD EPYC).", "HSE06+SOC single point (12 atoms, 24 k-points): 35 s on 16 vCPUs (AMD EPYC).", "Together these used 15 vCPU-minutes."]}}